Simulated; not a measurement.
{"formula": "CsBi4Te6", "space_group": "C2/m", "property": "relaxed structure and ground state", "method": {"name": "AM05", "program": "VASP 6.6.1", "in_general": "The crystal is relaxed with density functional theory in VASP, a plane-wave PAW code, using AM05, a GGA functional, with spin. DFT starts from a learned potential's guess (PET-MAD or PET-OMat) where that lies near the starting structure, and from the starting structure too where the guess goes far. A few collinear magnetic orders are tried wherever a moment survives, and the relaxation keeps the starting symmetry unless such an order lowers it. All this is at 0 K, for perfectly ordered crystals, without zero-point energy, spin–orbit coupling, a Hubbard U or long-range dispersion forces. VASP gives the energies, forces and stresses, and our own optimiser moves the atoms and the cell, with the stress corrected for the finite cutoff.", "caveats": ["Spin–orbit coupling, which is left out, may narrow or close this gap. In our tests on 266 insulators with bismuth, pooled over methods from PBE and r²SCAN to hybrids and G₀W₀, it took 0.45 eV off the gap in the median, and up to 1.7."]}, "structure": {"cell": {"a": 51.861, "b": 4.394, "c": 14.512, "beta": 100.96}, "sites": [["Cs", "4i", 0.0544, 0, 0.0151], ["Cs", "4i", 0.3132, 0, 0.9857], ["Bi", "4i", 0.0156, 0, 0.298], ["Bi", "4i", 0.0405, 0, 0.6378], ["Bi", "4i", 0.1368, 0, 0.2552], ["Bi", "4i", 0.1634, 0, 0.5927], ["Bi", "4i", 0.2645, 0, 0.2422], ["Bi", "4i", 0.2869, 0, 0.5855], ["Bi", "4i", 0.3851, 0, 0.2198], ["Bi", "4i", 0.4097, 0, 0.556], ["Te", "4i", 0.0815, 0, 0.2937], ["Te", "4i", 0.1055, 0, 0.6053], ["Te", "4i", 0.1233, 0, 0.9233], ["Te", "4i", 0.203, 0, 0.2632], ["Te", "4i", 0.2253, 0, 0.5783], ["Te", "4i", 0.2398, 0, 0.8996], ["Te", "4i", 0.3242, 0, 0.2587], ["Te", "4i", 0.346, 0, 0.57], ["Te", "4i", 0.3766, 0, 0.8854], ["Te", "4i", 0.4424, 0, 0.2189], ["Te", "4i", 0.4662, 0, 0.5324], ["Te", "4i", 0.4922, 0, 0.8468]], "relaxed_in": "AM05", "starting_structure": "a measured one from the Crystallography Open Database", "before_relaxation": {"space_group": "C2/m", "cell": {"a": 51.68, "b": 4.385, "c": 14.458, "beta": 101.48}, "sites": [["Cs", "4i", 0.0544, 0, 0.0091], ["Cs", "4i", 0.313, 0, 0.984], ["Bi", "4i", 0.015, 0, 0.2875], ["Bi", "4i", 0.0395, 0, 0.636], ["Bi", "4i", 0.1362, 0, 0.2502], ["Bi", "4i", 0.1627, 0, 0.5917], ["Bi", "4i", 0.2647, 0, 0.2411], ["Bi", "4i", 0.2876, 0, 0.5888], ["Bi", "4i", 0.3856, 0, 0.2222], ["Bi", "4i", 0.4115, 0, 0.5632], ["Te", "4i", 0.0799, 0, 0.2845], ["Te", "4i", 0.1043, 0, 0.6001], ["Te", "4i", 0.1235, 0, 0.921], ["Te", "4i", 0.202, 0, 0.2563], ["Te", "4i", 0.2249, 0, 0.5766], ["Te", "4i", 0.2396, 0, 0.9015], ["Te", "4i", 0.3245, 0, 0.2572], ["Te", "4i", 0.3467, 0, 0.5726], ["Te", "4i", 0.3772, 0, 0.891], ["Te", "4i", 0.4426, 0, 0.2194], ["Te", "4i", 0.4678, 0, 0.5388], ["Te", "4i", 0.4924, 0, 0.8594]]}}, "values": {"volume_Å3_per_atom": 36.89, "density_g_per_cm3": 7.1, "formation_energy_eV_per_atom": -0.357, "band_gap_eV": 0.39, "least_direct_gap_eV": 0.42, "magnetic_order": "none"}, "measured": ["Measured at an unlisted temperature: a = 51.680 Å, b = 4.385 Å, c = 14.458 Å and β = 101.48° (Lin et al., Dalton Transactions, 2016; COD 7039715). The relaxed volume is 1.1% larger. In the measured cell, the relaxed fractional coordinates put every atom within 0.18 Å of its measured place."], "notes_on_the_results": {"notes": ["Relaxed CsBi₄Te₆: space group C2/m, 44 atoms in the primitive cell, 36.89 Å³ per atom, 7.10 g/cm³", "Neighbours: Cs1 has 10 Te at 4.02 to 4.27 Å. Cs2 has 9 Te at 3.77 to 4.17 Å. Bi1 and Bi2 have 5 Te at 3.01 to 3.49 Å and 1 Bi at 3.22 Å. Bi3 and Bi5 have 6 Te at 2.99 to 3.41 Å. Bi4, Bi6, Bi7 and Bi8 have 6 Te at 2.98 to 3.35 Å. Te1 and Te7 have 4 Bi at 3.03 to 3.43 Å and 1 Cs at 3.89 to 4.02 Å. Te2, Te5 and Te8 have 6 Bi at 3.04 to 3.49 Å. Te3, Te6 and Te9 have 2 Bi at 2.99 to 3.00 Å (94 to 95° apart) and 3 Cs at 3.77 to 4.21 Å. Te4 has 4 Bi (2 at 3.08, 1 at 3.26 and 1 at 3.41 Å) and 2 Cs at 4.17 Å. Te10 has 3 Bi (1 at 2.98 and 2 at 3.04 Å) and 2 Cs at 4.07 Å. Te11 has 5 Bi (1 at 3.02, 2 at 3.27 and 2 at 3.30 Å). Te12 has 2 Bi at 3.01 Å (94° apart) and 4 Cs (2 at 4.07 and 2 at 4.27 Å).", "DFT ends in this structure both from the starting structure and from a learned potential's guess.", "Formation energy: −0.357 eV per atom, from bcc Cs (space group Im-3m), rhombohedral Bi (space group R-3m) and trigonal Te (space group P3_121).", "Magnetism: no moments survive from a start with parallel spins.", "Band gap (AM05): 0.39 eV, indirect, from Γ to a point near k = (0.17, 0, −0.14). At their nearest, the two edges' k-points lie 0.06 Å⁻¹ apart. The least direct gap is 0.42 eV, at a point near k = (0.31, 0, −0.02). Spin–orbit coupling, which is left out, may narrow or close this gap. In our tests on 266 insulators with bismuth, pooled over methods from PBE and r²SCAN to hybrids and G₀W₀, it took 0.45 eV off the gap in the median, and up to 1.7. Here k is in the reciprocal axes of the conventional cell."]}, "run_times": {"this_calculation": ["The learned potential PET-MAD, first guess at the structure, which DFT may not use (44 atoms): 12 s on 4 vCPUs (AMD EPYC).", "VASP, AM05 single point, 2 runs (44 atoms, 10 k-points, spin-polarised, light settings): 3.8 to 5.6 h each on 32 vCPUs (AMD EPYC).", "The learned potential PET-OMat, finite-difference Hessian to precondition DFT's relaxation, 3 runs (44 atoms): 13 to 23 s each on 4 vCPUs, summing to 51 s.", "VASP, AM05 relaxation, 3 runs (44 atoms): from 55 min (10 k-points, 4 steps) to 2.5 h (20 k-points, 6 steps) on 32 vCPUs, summing to 5.7 h.", "VASP, AM05 single point with band energies (44 atoms, 40 k-points, bands at 105 k-points): 2.3 h on 32 vCPUs (AMD EPYC).", "Together these used 557 vCPU-hours."]}}